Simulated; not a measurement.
{"formula": "TiNiPtZn", "space_group": "I-4m2", "property": "core-level shift in X-ray photoemission", "of": {"line": "Ni 2p", "reference": "NiAl, in space group 221"}, "method": {"name": "r²SCAN without spin–orbit coupling, with a core electron lifted to the Fermi level on one atom in a supercell of 32 atoms, and the valence electrons relaxed (ΔSCF). Our own script subtracts the reference crystal's result", "program": "VASP 6.6.1", "known_error": "In our tests on 43 lines of metals it missed the measured shifts by 0.3 eV on average, and Pd's and Pt's in intermetallics were about 0.6 too high."}, "notes": ["A positive shift is a higher binding energy than the reference's. The initial-state part is from the level's depth in the ground state, and the screening part is positive where the hole is screened less well than in the reference. Satellites, vibrations and surfaces are left out.", "The level's depth is from the crystal's own cell, and the screening part from two runs of the supercell with the same settings, with the hole and without. There the hole's atom is a species of its own, and the others may have softer PAW files.", "The reference was calculated at its measured structure."], "structure": {"cell": {"a": 3.85, "c": 7.294}, "sites": [["Ti", "2a", 0, 0, 0], ["Ni", "2c", 0, 0.5, 0.25], ["Pt", "2d", 0, 0.5, 0.75], ["Zn", "2b", 0, 0, 0.5]], "relaxed_in": "r²SCAN", "starting_structure": "a calculated one from the Alexandria database"}, "values": {"binding_energy_from_the_fermi_level_eV": 852.69, "binding_energy_shift_eV": -0.11, "initial_state_part_eV": 0.19, "screening_part_eV": -0.31, "counted_from": "the Fermi level", "reference_counted_from": "the Fermi level"}, "ground_state": {"method": "r²SCAN", "program": "our DFT code", "energy_above_hull_meV_per_atom": 0, "magnetic_order": "none"}, "run_times": {"this_property": ["VASP, r²SCAN ground state with its core levels, 2 runs: 33 s (2 atoms, 8,788 k-points) and 3.5 min (4 atoms, 3,888 k-points) on 16 vCPUs.", "VASP, r²SCAN ΔSCF core-level binding energy from a ground state and a core-hole run, 2 runs (32 atoms): 3.7 min (4×4×4 k-mesh) and 9.2 min (75 k-points) on 16 vCPUs (AMD EPYC).", "Together these used 4.5 vCPU-hours.", "Its runs, timed or not, include those on its reference."]}}